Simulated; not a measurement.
{"formula": "AgZnGaTe3", "space_group": "Cm", "property": "point defect", "of": {"defect": "Ga vacancy"}, "method": {"name": "r²SCAN+rVV10 supercell at one k-point, searched from several starting structures in PBEsol, corrected for its size, and set against HSE06's band edges", "program": "VASP 6.6.1, with our DFT code for the band edges and the permittivity, and pydefect 0.10.1 for the correction", "known_error": "This sort of defect wasn't checked systematically, but donors' levels deeper than 0.1 eV were 0.4 eV from measured ones on average, and anion vacancies' 0.6 eV, and localised holes were up to 0.8 eV too deep; formation energies were 0.5 eV off for Schottky and Frenkel pairs, nearly all in halides, and a like calculation of neutral oxygen vacancies was 0.8 eV off."}, "notes": ["At a charge of −1 or above, the vacancy's holes can bond the anions around it in many ways. So further starting structures brought those anions together, or moved one towards the empty site. The most promising new structures, if any, were also relaxed in r²SCAN+rVV10, and count where it finds them clearly lower. A still lower one isn't ruled out.", "The remaining notes are on the crystal's structure and ground state.", "r²SCAN+rVV10 puts Cu's and Ag's filled d levels too high, so such a compound's gap is typically 0.6 to 1.1 eV too narrow, and can close.", "With spin–orbit coupling a gap in r²SCAN+rVV10 is usually too narrow, so it needn't be nearer the real one than the gap without."], "caution": "Some of these results are doubtful; see the notes after them.", "structure": {"cell": {"a": 14.475, "b": 4.325, "c": 6.264, "beta": 115.54}, "sites": [["Ag", "2a", 0, 0, 0], ["Zn", "2a", 0.3327, 0, 0.3272], ["Ga", "2a", 0.6645, 0, 0.6748], ["Te", "2a", 0.1719, 0, 0.4286], ["Te", "2a", 0.4971, 0, 0.7254], ["Te", "2a", 0.8269, 0, 0.0819]], "relaxed_in": "r²SCAN+rVV10", "starting_structure": "a calculated one, made by putting other elements into a structure from the Materials Project or the Crystallography Open Database and relaxing it with the learned potential PET-OMat"}, "values": {"host_band_gap_eV": 0.98, "stable_charges": [-1, -2, -3], "further_charges_may_be_stable": true, "transition_levels": [{"charges": "-1/-2", "above_valence_band_eV": null, "below_conduction_band_eV": null}, {"charges": "-2/-3", "above_valence_band_eV": 0.8, "below_conduction_band_eV": 0.18, "kind": "hole localised at the defect"}], "formation_energy_with_fermi_level_at_valence_band_top_eV": {"-1": null, "-2": 1.88, "-3": 2.68}, "formation_energy_with_fermi_level_in_mid_gap_eV": 0.91, "growth_for_these_energies": {"favours_the_defect": "most", "chemical_potentials_from_elements_at_0_K_eV": {"Ga": -1.08}, "in_equilibrium_with": ["the phases into which the crystal would decompose, in its place", "elemental Te", "solid AgGaTe₂ from the Materials Project", "solid Ag₂Te from the Materials Project"]}, "opposite_growth": {"chemical_potentials_from_elements_at_0_K_eV": {"Ga": -0.51}, "in_equilibrium_with": ["the phases into which the crystal would decompose, in its place", "elemental Ag", "solid ZnTe from the Materials Project", "solid AgGaTe₂ from the Materials Project", "solid ZnGa₂Te₄ from the Materials Project"], "adds_to_formation_energy_eV": 0.58}, "unpaired_electrons": {"-2": 1, "-3": 0}}, "ground_state": {"method": "r²SCAN+rVV10", "program": "our DFT code", "energy_above_hull_meV_per_atom": 17, "magnetic_order": "none"}, "notes_on_the_results": {"notes": ["Charges from +3 to −3 were calculated, in a supercell of 48 atoms whose images lie 10.7 Å apart. There, at one mean-value k-point, away from Γ, VASP relaxed 29 defect structures with PBEsol, and then, with r²SCAN+rVV10, the best at each charge that the defect held. A relaxation stops, often at its first step in the second functional, once it is predicted to gain under 4 meV more in the first or 8 meV in the second, and that gain is counted. One that runs out of steps may have up to 50 meV left. The size correction (after Kumagai and Oba) uses a static permittivity of 10.5 to 11.2 by axis, from our DFT code's perturbation theory with r²SCAN. That functional gives this crystal a direct gap of only 0.53 eV, so the permittivity is a rough one, from a coarse k-mesh that avoids the points of high symmetry.", "Aligned by the mean electrostatic potential, HSE06's valence-band top lies 0.27 eV below r²SCAN+rVV10's, and its conduction-band bottom 0.22 eV above r²SCAN+rVV10's, whose gap is 0.49 eV with the supercell's settings. These values leave out spin–orbit coupling, which narrows the ground state's gap by 0.11 eV. Unless it is said below, a deep level stays put while those edges move, so its depth changes by that edge's shift.", "The level (−1/−2) isn't given: a further hole may well be held like the one before it, but this method can't show how deeply. At the level (−2/−3) the hole is localised on and around one Te (one with 2 Ag and 1 Zn neighbours). Its energy is taken from the orbital that it empties, in the distorted cell with that orbital filled, since r²SCAN would spread it out, and moves with the valence-band top from r²SCAN to HSE06. In our tests holes that spread this far over their neighbours came out 0.2 to 0.3 eV too deep in a cell of the usual size. It isn't known whether the defect can turn positive.", "At a charge of −3, its 4 nearest Te (at first 2.58 to 2.69 Å away) move about 0.2 Å inwards. At a charge of −2 the defect has the localised hole. 28% of its orbital is on one Te, with 21% in all on two Ag and 20% in all on two more Te nearby. The first Te's bond to Zn, of 2.51 Å, lengthens by 0.05 Å, and its 2 bonds to Ag, of 2.71 Å, lengthen by 0.02 Å.", "At a charge of −1 it or the atoms near it can rearrange, but the best such structure that was found misses being stable by 0.19 eV where it comes nearest: its 4 nearest Te (at first 2.58 to 2.69 Å away) move by up to 0.7 Å inwards, and two Te have formed a bond of 3.07 Å.", "These energies put the crystal 17 meV per atom above its competing phases of other formulas, which is within the functional's error, so it is taken as level with them, which narrows the chemical potentials' range or fixes them.", "The following capture's numbers are only for information, and aren't settled, since the carrier is loosely trapped, and in GaN such a one's emission came out 0.8 eV too low. At a charge of −2 the defect can capture an electron from the conduction-band bottom, which frees 0.18 eV. The atoms then move, by 2.6 amu^½ Å in mass-weighted distance, and give 0.09 eV to phonons, so the emission peaks at 0.09 eV. Of that relaxation, 0.04 eV is the correction for the cell's size, mostly for the ions' polarisation beyond it. The motion and its forces are only those within the cell. They relax too little within the cell for the phonons' energy to be told from noise, but by a classical estimate the band is 0.16 eV wide at half its height at 300 K. As it came, that energy is 17 meV, for a Huang–Rhys factor of 5.2, which is only for information. The two states' parabolas cross 0.02 eV up, which is the classical barrier to capture without light. Any error in HSE06's gap passes into these energies.", "These further numbers aren't settled. By r²SCAN+rVV10's own states, at +3, +2, +1, 0, −1, −2 and −3, without the trapped one, (0/−1) lies 0.23 eV inside the valence band, and (−1/−2) lies 0.04 eV inside the valence band. A carrier in a wide orbital is counted from its band edge there, and moves with it from r²SCAN to HSE06. The energy of so spread a hole depends on the cell. At its one k-point, the perfect crystal's highest filled level lies 0.44 eV below the valence-band top.", "With the Fermi level at the conduction-band bottom, Zn on Ga's site and a distant vacancy of Zn together cost 1.2 eV less, so there this vacancy may turn into such a pair. Whether a charge more positive than −1 is stable isn't known, since that turns on an energy that this method can't give.", "These numbers aren't settled, and are only for information. With the Fermi level at the valence-band top, the formation energy came out at 3.34 eV at a charge of +3, 2.71 eV at +2, 2.43 eV at +1, 1.72 eV or less at 0 and 1.75 eV or less at −1. A bound isn't a run's energy, but that of the next charge with a weakly bound carrier added.", "With the Fermi level less than 0.08 eV below the conduction-band bottom its energy is below zero, so it would form until it had pushed the Fermi level back.", "The size correction reaches 1.8 eV, so the energy at a charge of −3 is less sure."]}, "run_times": {"this_property": ["Our DFT code, r²SCAN single point, 2 runs (6 atoms): 7 s (48 k-points) and 25 s (192 k-points) on 4 vCPUs (Intel Xeon).", "Our DFT code, r²SCAN single point with band energies, 3 runs (6 atoms, 135 k-points): from 12 s (bands at 4 k-points) to 43 s (bands at 204 k-points) on 4 vCPUs (Intel Xeon 6975P-C), summing to 71 s.", "Our DFT code, HSE06 single point with band energies (6 atoms, 100 k-points, bands at 3 k-points): 87 s on 16 vCPUs (AMD EPYC).", "Our DFT code, HSE06 single point (6 atoms, 100 k-points): 37 s on 16 vCPUs (AMD EPYC 9R45).", "Our DFT code, r²SCAN DFPT permittivity and Born charges with their ground state (6 atoms, 48 k-points): 2.8 min on 4 vCPUs (AMD EPYC 9R45).", "Our DFT code, r²SCAN DFPT Γ-point phonons with their ground state (6 atoms, 48 k-points): 9.1 min on 4 vCPUs (AMD EPYC 9R45).", "pydefect, finite-size charge corrections, 42 runs: 2 to 3 s each on 4 vCPUs, summing to 85 s.", "Its runs, timed or not, include those on the perfect crystal, and any on an element, but not those behind its hull of competing phases."]}}